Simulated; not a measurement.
{"formula": "Ag4CuF6", "space_group": "P4/mnc", "property": "electric field gradients and quadrupole couplings", "method": {"name": "r²SCAN+U (U = 3 eV on Cu)", "program": "dft", "known_error": "In our tests on 74 crystals, none a known magnet or with a U, 83 quadrupole couplings lay typically 10% from the measured ones, but small ones can be far off, and in four salts with nearly degenerate d orbitals Fe's Mössbauer splittings were mostly 1.6 to 3 times too large."}, "notes": ["The gradients are for atoms at rest. Vzz is the tensor's principal value of largest size. A coupling is the size of eQVzz/h, for the isotope's tabulated quadrupole moment Q (Stone, IAEA, INDC(NDS)-0833, 2021). A site's number counts its element's sites in the structure's order.", "The gradients are those of the magnetic state, whose order, uneven filling of the orbitals or slight distortion can give a site a gradient or an asymmetry that the structure's symmetry forbids. Where it makes a site's atoms differ, the largest is given. An NQR line leaves out the hyperfine field of that order, which would split it.", "The remaining notes are on the crystal's structure and ground state.", "In our tests on five chlorides and bromides, the gap in r²SCAN with a U was up to 1.5 eV too narrow. We have tested no fluoride, whose gap may be several eV too narrow.", "r²SCAN+U can choose the wrong magnetic order, or give one to a crystal that really has none.", "Where Cu is beyond divalent, the gap and the moments can be false: r²SCAN with a U gave both to LaCuO₃, whose films are paramagnetic metals (Wang et al., arXiv:2504.07369, 2025)."], "caution": "The crystal's structure or ground state is in some doubt; see the notes after the results.", "structure": {"cell": {"a": 6.659, "c": 6.789}, "sites": [["Ag", "8g", 0.1484, 0.6484, 0.25], ["Cu", "2a", 0, 0, 0], ["F", "4e", 0, 0, 0.2749], ["F", "8h", 0.1113, 0.2986, 0]], "relaxed_in": "r²SCAN+U (U = 3 eV on Cu)", "starting_structure": "a calculated one from the Alexandria database"}, "values": {"sites": {"Ag": {"Vzz_1e21_V_per_m2": -4.06, "asymmetry": 0.14}, "Cu": {"Vzz_1e21_V_per_m2": 24.4, "asymmetry": 0.0, "Vzz_axis": "along c (towards a neighbouring F)", "isotope": "63Cu", "quadrupole_coupling_size_MHz": 130, "highest_NQR_line_MHz": 64.8}, "F1": {"Vzz_1e21_V_per_m2": 5.43, "asymmetry": 0.0}, "F2": {"Vzz_1e21_V_per_m2": 0.81, "asymmetry": 0.6}}}, "ground_state": {"method": "r²SCAN+U", "program": "dft", "energy_above_hull_meV_per_atom": 50, "magnetic_order": "ferromagnetic", "kind_of_order_is_decided_in_this_method": false}, "notes_on_the_results": {"notes": ["By Löwdin's projections, Cu's d orbitals hold 9.19 electrons, and dxy + dx²−y² − (dxz + dyz)/2 − dz² is +0.78, with z along the axis of Vzz. These counts move charge from anions to cations, so they compare only between sites with like neighbours, and to about 0.03 electron. A positive imbalance makes Vzz more positive, but uneven p orbitals, which aren't counted, often outweigh it.", "The remaining notes are on the crystal's structure and ground state.", "The magnetic order is undecided, since the lowest states are too close to rank with confidence.", "The gap depends on the order: in r²SCAN+U and on the same k-points, another state, with opposed spins and no net moment, has a gap that is 0.06 eV wider.", "The electrons with a U may settle in several states, and this is the lowest that a search found in this cell."]}, "run_times": {"this_property": ["r²SCAN+U single point with electric field gradients (22 atoms, 128 k-points, spin-polarised): 28 s on 16 vCPUs (AMD EPYC).", "r²SCAN+U single point (22 atoms, 128 k-points, spin-polarised): 36 s on 16 vCPUs (AMD EPYC).", "Together these used 17 vCPU-minutes."]}}